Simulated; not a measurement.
{"formula": "EuSc2O4", "space_group": "Fd-3m", "property": "Bader charges", "method": {"name": "r²SCAN, with Bader's analysis of the density", "program": "our DFT code", "known_error": "In our tests on over 100 crystals, our DFT code's and VASP's mean charges of an element differed by 0.01 e in the median, and by about 0.3 e at most, in perchlorates, where our DFT code's match a calculation with all the electrons."}, "notes": ["A Bader charge is not an oxidation state: in a salt it's usually smaller, and in an alloy it also counts how the atoms share the space.", "Our own script averages the atoms' charges, and gives any maximum of the density on a bond between two like atoms of a non-metal or metalloid to those atoms.", "The remaining notes are on the crystal's structure and ground state.", "r²SCAN can make the volume of a compound of divalent Eu 5% too small.", "r²SCAN puts europium's filled 4f states too high, so the real gap may be much wider than r²SCAN's.", "r²SCAN can choose the wrong magnetic order, or give one to a crystal that really has none."], "caution": "The crystal's structure or ground state is in some doubt; see the notes after the results.", "values": {"mean_charges_e": {"Eu": 1.58, "Sc": 2.07, "O": -1.43}, "mean_basin_volumes_Å3": {"Eu": 20.2, "Sc": 8.7, "O": 15.0}}, "structure": {"origin_choice": 2, "cell": {"a": 9.21}, "sites": [["Eu", "8a", 0.125, 0.125, 0.125], ["Sc", "16d", 0.5, 0.5, 0.5], ["O", "32e", 0.2689, 0.2689, 0.2689]], "relaxed_in": "r²SCAN", "starting_structure": "a calculated one from the Open Quantum Materials Database"}, "ground_state": {"method": "r²SCAN", "program": "our DFT code", "energy_above_hull_meV_per_atom": 45, "magnetic_order": "antiferromagnetic"}, "notes_on_the_results": {"notes": ["The remaining notes are on the crystal's structure and ground state.", "The crystal lies 45 meV per atom above another structure of this formula, one built by analogy with a form of EuY₂O₄, in space group Pnma."]}, "run_times": {"this_property": ["Our DFT code, r²SCAN single point with Bader charges (14 atoms, 6×6×6 k-mesh, spin-polarised): 27 s on 4 vCPUs (AMD EPYC)."]}}